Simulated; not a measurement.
{"material": "amorphous Zr₅₃Ta₄₀Lu₇ oxide", "nominal_atomic_percent": {"Lu": 2.21, "O": 68.4, "Ta": 12.64, "Zr": 16.75}, "how_its_cells_were_made": "The learned potential PET-MAD-S 1.6 cooled 6 melts of about 99 atoms (starting temperature 4200 to 4500 K) at 92 to 98 K/ps, with its pressure corrected to DFT's, to 45% of their starting temperature, and then to 300 K in a few ps. VASP, in r²SCAN+rVV10 without spin, then relaxed each glass's atoms and volume at 0 K. Springs kept the hot anions from pairing. So fast a quench leaves more disorder than a real glass has, and the composition may really crystallise or unmix.", "cells": 6, "density": {"method": "The volume that VASP's r²SCAN+rVV10 gave after the learned potential's quench.", "known_error": "It was 4% from the measured density (root mean square) in 45 oxide glasses and dense films.", "g_per_cm3": 6.75}, "thermal_conductivity": {"method": "Calculated by the harmonic theory of Allen and Feldman, in r²SCAN+rVV10 without spin, by our plane-wave PAW DFT code. That relaxed each cell's atoms again at its volume, to 0.003 eV/Å, and found its force constants by perturbation theory, at 500 eV and Γ. They were interpolated to 4×4×4 wavevectors, with the long-ranged forces of the Born charges. A mode's diffusivity sums its couplings to the others by the heat flux, and we gave that sum's delta function a Gaussian's standard deviation of 1.1 meV, which is four spacings of the lower half of the modes. The modes have Bose–Einstein statistics, and the structure is frozen at every temperature. Anharmonicity, the long free paths of sound waves, any electrons' heat and a film's interfaces are left out.", "known_error": "It usually reads low, and it failed its check on films. For about 55 bulk oxide glasses at room temperature, it gave a median 0.8 of the measured value, and 0.65 to 1.1 for eight in ten. About a quarter of those were measured as diffusivities, which we multiplied by our own heat capacities. For 19 oxide and nitride films the median was 0.8 too, but that range was 0.5 to 1.6, and it predicted the changes between one laboratory's films no better than assuming none. In–Zn and In–Ga–Zn oxides read 0.45 to 0.75, and no oxide of Hf or Zr could be checked. Other temperatures are nearly unchecked, and the cold values can be much lower still, as Si₃N₄'s was at 100 K.", "numerical_tests": "In tests on three to fourteen oxide cells each, other k-points, a higher cutoff or HSE06 moved the value at 300 K by under 2%. Twice the atoms moved Al₂O₃'s by 2%, and SiO₂'s by −1 ± 8%. VASP's force constants, with our own sum, agreed within 3% in two cells.", "cautions": ["Some of these results are doubtful; see the notes after them."], "at_300_k_w_per_m_k": 0.833, "its_standard_error_over_the_cells": 0.03, "by_cell_at_300_k_w_per_m_k": {"1": 0.923, "2": 0.827, "3": 0.876, "4": 0.848, "5": 0.802, "6": 0.724}, "thermal_diffusivity_at_300_k_mm2_per_s": 0.348, "by_temperature_w_per_m_k": {"100 K": 0.409, "150 K": 0.569, "200 K": 0.686, "250 K": 0.772, "300 K": 0.833, "400 K": 0.912, "500 K": 0.956, "600 K": 0.983}, "notes_on_the_results": {"cautions": ["In cell 5, some interpolated modes away from Γ are imaginary, and are left out."]}}, "minimum_thermal_conductivity": {"method": "Cahill and Pohl's formula, for comparison, with the speeds of sound from Voigt's averages of VASP's r²SCAN+rVV10 elastic constants. For those a learned potential proposed how the ions follow a strain.", "known_error": "For about 75 oxides and nitrides, the value at 300 K was a median 1.0 times the measured one, and 0.7 to 1.6 for eight in ten. Such cells' Young's moduli average about a fifth under the measured ones, so the speeds are probably a tenth low.", "longitudinal_and_transverse_speeds_km_per_s": [4.66, 2.5], "at_300_k_w_per_m_k": 0.88, "at_high_temperature_w_per_m_k": 0.97}, "thermodynamics": {"method": "Our harmonic sums over the same r²SCAN+rVV10 modes of our DFT code, at constant volume.", "known_error": "They weren't checked against measurements. They leave out anharmonicity, expansion, the glass transition and the configurational entropy.", "heat_capacity_j_per_g_k": {"100 K": 0.147, "150 K": 0.221, "200 K": 0.279, "250 K": 0.322, "300 K": 0.354, "400 K": 0.395, "500 K": 0.419, "600 K": 0.433}, "vibrational_entropy_at_300_k_j_per_k_and_mole_of_atoms": 19.9, "zero_point_energy_mev_per_atom": 69.2}, "vibrations": {"method": "Our sums over the same harmonic r²SCAN+rVV10 modes and Allen–Feldman diffusivities of our DFT code, with the cells pooled. A participation ratio is 1 where all atoms share a mode's energy equally.", "known_error": "They weren't checked against measurements. In four cells of various glasses, VASP's wavenumbers agreed within about 5 cm⁻¹ (root mean square). So small a cell describes the lowest band poorly, and overstates a localised mode's participation ratio.", "columns": ["per cent of the modes", "their mean diffusivity in mm²/s", "per cent of the conductivity at 300 K", "their mean participation ratio at Γ", "per cent of the infrared intensity at Γ, by the Born charges of every cell"], "by_wavenumber_per_cm": {"0 to 50": [1.9, 0.828, 6.0, 0.18, 0.1], "50 to 100": [7.4, 0.49, 13.6, 0.24, 0.7], "100 to 150": [9.2, 0.405, 13.7, 0.3, 1.7], "150 to 200": [8.8, 0.365, 11.6, 0.38, 3.8], "200 to 250": [9.0, 0.336, 10.5, 0.4, 6.3], "250 to 300": [8.2, 0.309, 8.4, 0.4, 10.0], "300 to 350": [7.4, 0.298, 6.9, 0.39, 10.9], "350 to 400": [7.1, 0.293, 6.2, 0.36, 10.4], "400 to 450": [6.9, 0.286, 5.4, 0.34, 10.2], "450 to 500": [6.5, 0.264, 4.3, 0.31, 8.0], "500 to 550": [5.4, 0.26, 3.2, 0.25, 8.7], "550 to 600": [4.6, 0.267, 2.6, 0.23, 6.9], "600 to 650": [4.1, 0.305, 2.4, 0.25, 7.4], "650 to 700": [3.3, 0.313, 1.8, 0.24, 5.0], "700 to 750": [2.7, 0.312, 1.3, 0.25, 3.2], "750 to 800": [2.4, 0.318, 1.0, 0.2, 2.5], "800 to 850": [2.0, 0.271, 0.6, 0.17, 1.7], "850 to 900": [2.0, 0.16, 0.3, 0.12, 1.4], "900 to 950": [1.1, 0.08, 0.1, 0.07, 0.9], "950 to 1000": [0.2, 0.017, 0.0, 0.04, 0.2]}}, "dielectric_response": {"method": "Perturbation theory in r²SCAN+rVV10 by our DFT code, on a shifted 2×2×2 mesh, with the ions' part from the harmonic modes at Γ. One soft mode can dominate that part in a cell, so these are medians over every cell.", "known_error": "These weren't themselves checked against measurements. In 356 oxide cells both constants were a median 2% above those of a method in VASP, whose static constant erred by about 25% against measured oxides. That one was 1.6 to 1.8 times too high for five of nine films with much La or Zr, and only 0.4 to 0.6 of the four highest measured constants, those of Nb₂O₅, SrTa₂O₆, LaLuO₃ and a bismuth borate.", "electronic_dielectric_constant": 4.48, "static_dielectric_constant": 21.8, "mean_born_charges_e": {"Lu": 3.91, "O": -2.52, "Ta": 5.94, "Zr": 5.29}}, "run_times": ["r²SCAN+rVV10 relaxation, perturbation theory with a field and Allen–Feldman sums in our DFT code, 6 runs (98 to 101 atoms): 519 to 649 s each on 16 vCPUs (AMD EPYC)."]}